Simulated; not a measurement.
{"material": "Ho on BeTe(001)", "family": "semiconductors under one contact", "design": {"semiconductor": "BeTe", "face": "(001)", "contact": "Ho"}, "name": "Ho on BeTe(001)", "semiconductor": "BeTe", "semiconductor_face": "(001)", "contact": "Ho", "contact_structure": "hcp", "contact_space_group": "P6_3/mmc", "spin": "none, so any magnetic order is left out", "terminating_element": null, "segregated_element": null, "method": "Periodic cells of alternating semiconductor and contact, each with two interfaces and its own orientation of the contact, which takes the strain. The learned potential PET-MAD chose each cell's endings and arrangement. Our DFT code then relaxed all but the semiconductor's middle in r²SCAN (PAW, 480 eV). A barrier joins r²SCAN's Fermi level to the bulk's HSE06 band edges through the electrostatic potential in that middle, with spin–orbit coupling in the valence edge. It and the interface energy are means of the cell's two interfaces. The interface energy is against the bulk semiconductor and the strained contact, whose strain energy is the learned potential's, at the chemical potentials given, which are in the middle of any range that is left free, and against the pure element for any added atoms. That with no reservoir has each cell at the potentials that favour it least, of those that the two crystals allow. A relaxation has settled once its forces are under 0.12 eV/Å and the next step promises under 0.03 eV, or once they are under 0.35 eV/Å and two steps have gained under 0.03 eV.", "check_against_measurements": {"summary": "The calculated electron barriers were compared with 84 published values, for cleanly laid metals and a few silicides on 16 semiconductors, and their difference between two semiconductors under one contact was 0.42 eV off (root mean square), or 0.38 eV without two partly finished cases. Diamond, SiC, GaN and ZnO were then set aside, as their barriers had been 0.6 to 1.2 eV off in separate checks of changing the contact, and on the other eleven it was 0.30 eV off, against 0.58 eV for predicting none, with barriers that were 0.16 eV too low on average, and nearly 0.4 eV on ZnS, ZnTe and CdTe. The difference between two contacts on one III–V crystal was worse than predicting none, and so was that between two nitrides or other such compounds on Si or Ge. On Ge, counting a later comparison, six of the seven contacts that were calculated under 0.35 eV measure 0.49 to 0.60. The ordered alloys, InAs, GaSb, AlSb, AlP, BP, BAs, BeTe, CdSe, the polar faces of CdS, compound contacts on any of these but Si and Ge, hole barriers, interface energies and the effect of changing the face are unchecked.", "properties": {"electron barrier": {"bar": "missed, with an error in a change of 0.42 eV, against a bar of 0.40 and 1.50 for predicting no change, once two partly finished cases are counted", "least_change_taken_as_resolved": "0.45 eV"}}, "failed": {"a barrier's change between two contacts on one III–V crystal": "an error in a change of 0.22 eV, against a bar of 0.40 and 0.17 for predicting no change", "a barrier's change between two nitrides or other such compounds on Si or Ge": "an error in a change of 0.36 eV, against a bar of 0.40 and 0.26 for predicting no change"}}, "known_limit": "Where our DFT code holds a lanthanide's 4f shell in the core, it uses pslibrary's PAW files with an added f projector. That projector was set by agreement with VASP, so a repeat in VASP isn't wholly independent.", "notes": ["the 4f electrons of Ho are held in the core, as for a trivalent atom", "every interface is clean and at 0 K; the search lets the outer 3 to 4 Å of each crystal mix, which for a reactive metal can take up most or all of the contact, as that may be only 11 Å thick", "the search is short and can miss the lowest arrangement, and the barriers have no image lowering or band bending", "the k-mesh is shifted to leave out the zone's centre, so states at a band's very edge aren't sampled; a negative barrier means that the Fermi level lies in the band, and its size is rough", "VASP supplied the band edges' small steps from the k-mesh to the true extrema, and the spin–orbit shift", "the learned potential was given Y in place of Ho"], "caution": "Some of these results are doubtful; see the notes after them.", "electron_barrier_eV": 0.9, "hole_barrier_eV": 1.51, "hse06_band_gap_eV": 2.41, "interface_energy_J_per_m2": -1.21, "interface_energy_with_no_reservoir_J_per_m2": -0.89, "values_are": "means over the cells", "cells_without_a_result": 0, "barrier_standard_error_eV": 0.16, "barrier_standard_error_is": "from the difference between a cell's two interfaces", "chemical_potentials_against_the_elements_eV": {"Be": -0.47, "Te": -0.47, "Ho": 0.0}, "cells": [{"contact_face": "(10-10)", "contact_strains_percent": [1.8, -5.9], "area_angstrom2": 96.1, "formula": "Be48Ho38Te57", "electron_barrier_eV": 0.74, "hole_barrier_eV": 1.67, "interface_energy_J_per_m2": -1.38, "rough_electron_barriers_at_the_semiconductors_upper_and_lower_faces_from_the_field_in_its_middle_eV": [0.57, 0.9], "k_mesh": [6, 2, 1], "largest_force_eV_per_angstrom": 0.06, "relaxation_settled": true, "thickest_mixed_layer_angstrom": 4.9, "contact_atoms": 38, "contact_atoms_over_3.6_angstrom_from_the_semiconductors": 5, "structure_from_the_learned_potential": {"lattice_angstrom": [[4.002, 4.002, 0.0], [-12.007, 12.007, 0.0], [0.081, 0.122, 37.333]], "species": ["Ho", "Ho", "Ho", "Ho", "Ho", "Te", "Ho", "Ho", "Ho", "Ho", "Te", "Ho", "Ho", "Ho", "Ho", "Ho", "Be", "Te", "Te", "Te", "Te", "Te", "Ho", "Be", "Be", "Be", "Be", "Be", "Te", "Te", "Te", "Te", "Te", "Te", "Be", "Be", "Be", "Be", "Be", "Be", "Te", "Te", "Te", "Te", "Te", "Te", "Be", "Be", "Be", "Be", "Be", "Be", "Te", "Te", "Te", "Te", "Te", "Te", "Be", "Be", "Be", "Be", "Be", "Be", "Te", "Te", "Te", "Te", "Te", "Te", "Be", "Be", "Be", "Be", "Be", "Be", "Te", "Te", "Te", "Te", "Te", "Te", "Be", "Be", "Be", "Be", "Be", "Be", "Te", "Te", "Te", "Te", "Te", "Te", "Be", "Be", "Be", "Be", "Be", "Be", "Te", "Te", "Te", "Te", "Te", "Te", "Be", "Be", "Be", "Be", "Be", "Be", "Te", "Te", "Te", "Te", "Te", "Te", "Ho", "Ho", "Ho", "Ho", "Te", "Te", "Ho", "Ho", "Ho", "Ho", "Ho", "Ho", "Ho", "Ho", "Ho", "Ho", "Ho", "Ho", "Ho", "Ho", "Ho", "Ho", "Ho", "Ho", "Ho"], "cartesian_positions_angstrom": [[1.392, 0.934, -16.401], [-1.731, 3.323, -16.3], [-6.333, 8.036, -16.507], [-7.966, 10.79, -14.913], [-4.252, 5.92, -14.856], [-5.565, 12.428, -15.96], [-0.883, 6.486, -15.024], [-7.768, 14.384, -14.636], [-4.053, 9.92, -14.63], [1.173, 4.136, -14.359], [-0.321, 1.62, -13.844], [-2.329, 3.814, -12.85], [-6.059, 8.149, -12.686], [-5.818, 12.336, -12.72], [-9.779, 12.62, -12.462], [-2.186, 7.98, -12.452], [0.572, 2.84, -11.754], [-0.176, 5.668, -11.779], [-7.644, 14.377, -11.352], [-7.866, 10.301, -11.395], [-4.038, 10.157, -11.337], [-4.136, 5.969, -11.388], [2.675, 4.852, -11.015], [1.539, 2.125, -9.919], [-9.832, 10.099, -9.784], [-5.982, 10.091, -9.793], [-2.058, 5.895, -9.871], [-2.03, 10.022, -9.805], [-2.005, 3.834, -8.7], [-9.974, 12.121, -8.505], [-5.951, 12.083, -8.447], [-1.996, 7.953, -8.554], [-5.994, 8.041, -8.481], [1.932, 3.916, -8.335], [-3.923, 3.963, -7.156], [-7.991, 12.082, -7.05], [-12.009, 11.999, -7.029], [-0.141, 3.997, -7.077], [-3.978, 7.984, -7.063], [-3.975, 12.029, -7.017], [-7.995, 10.044, -5.681], [-7.98, 14.021, -5.639], [-4.0, 5.97, -5.713], [-3.989, 9.998, -5.681], [-0.023, 2.001, -5.66], [-0.022, 6.004, -5.696], [-2.001, 10.006, -4.245], [-6.004, 10.006, -4.245], [2.001, 6.004, -4.245], [-2.001, 6.004, -4.245], [-6.004, 14.008, -4.245], [2.001, 2.001, -4.245], [-6.004, 8.005, -2.83], [-6.004, 12.007, -2.83], [-2.001, 4.002, -2.83], [-2.001, 8.005, -2.83], [-10.006, 12.007, -2.83], [2.001, 4.002, -2.83], [0.0, 8.005, -1.415], [-4.002, 8.005, -1.415], [4.002, 4.002, -1.415], [0.0, 4.002, -1.415], [-4.002, 12.007, -1.415], [-8.005, 12.007, -1.415], [-4.002, 6.004, 0.0], [-4.002, 10.006, 0.0], [0.0, 2.001, 0.0], [0.0, 6.004, 0.0], [-8.005, 10.006, 0.0], [-8.005, 14.008, 0.0], [2.001, 6.004, 1.415], [-2.001, 6.004, 1.415], [-6.004, 14.008, 1.415], [2.001, 2.001, 1.415], [-2.001, 10.006, 1.415], [-6.004, 10.006, 1.415], [-2.001, 4.002, 2.83], [-2.001, 8.005, 2.83], [-10.006, 12.007, 2.83], [2.001, 4.002, 2.83], [-6.004, 8.005, 2.83], [-6.004, 12.007, 2.83], [4.002, 4.002, 4.245], [0.0, 4.002, 4.245], [-4.002, 12.007, 4.245], [-8.005, 12.007, 4.245], [0.0, 8.005, 4.245], [-4.002, 8.005, 4.245], [-0.012, 2.002, 5.662], [-0.03, 6.009, 5.677], [-7.977, 10.0, 5.678], [-7.995, 14.0, 5.657], [-4.024, 6.001, 5.697], [-3.989, 10.004, 5.688], [-2.014, 10.028, 7.118], [-5.974, 10.015, 7.093], [-9.99, 9.956, 7.038], [2.007, 1.992, 7.017], [-2.026, 2.002, 7.029], [-2.031, 6.034, 7.082], [-5.987, 8.043, 8.568], [-9.998, 11.981, 8.386], [-5.942, 12.0, 8.548], [-2.071, 8.009, 8.561], [1.989, 4.011, 8.453], [-2.02, 3.986, 8.475], [-3.916, 12.013, 10.001], [-4.067, 8.097, 10.036], [0.042, -0.01, 9.745], [-8.057, 11.992, 9.786], [-4.023, 4.06, 9.822], [-0.015, 3.959, 9.819], [-7.981, 14.004, 11.09], [-3.945, 10.106, 11.559], [-4.148, 5.905, 11.41], [0.107, 1.931, 11.336], [-0.071, 5.962, 11.359], [-7.935, 10.202, 11.53], [-5.918, 12.262, 12.614], [-2.16, 7.844, 12.863], [2.019, 3.978, 12.575], [-2.052, 3.911, 12.424], [-5.065, 7.843, 14.484], [-7.457, 15.095, 14.467], [-9.206, 12.74, 13.613], [-0.271, 2.184, 14.573], [-3.602, 5.176, 15.202], [-7.47, 9.893, 14.853], [-0.036, 5.748, 14.939], [-3.905, 10.586, 14.894], [-2.401, 7.998, 16.647], [-6.515, 12.677, 16.214], [-9.825, 15.466, 16.355], [-3.644, 5.422, 18.797], [-5.846, 7.71, 17.507], [-8.247, 10.165, 18.536], [-10.517, 12.359, 17.287], [-1.269, 3.039, 17.509], [-2.689, 8.538, 20.028], [-4.949, 10.786, 18.765], [-7.604, 13.618, 19.264], [2.176, 4.09, 19.683], [-0.338, 6.119, 18.792]]}, "structure_relaxed_in_r2scan": {"lattice_angstrom": [[4.002, 4.002, 0.0], [-12.007, 12.007, 0.0], [0.024, 0.275, 37.003]], "species": ["Ho", "Ho", "Ho", "Ho", "Ho", "Te", "Ho", "Ho", "Ho", "Ho", "Te", "Ho", "Ho", "Ho", "Ho", "Ho", "Be", "Te", "Te", "Te", "Te", "Te", "Ho", "Be", "Be", "Be", "Be", "Be", "Te", "Te", "Te", "Te", "Te", "Te", "Be", "Be", "Be", "Be", "Be", "Be", "Te", "Te", "Te", "Te", "Te", "Te", "Be", "Be", "Be", "Be", "Be", "Be", "Te", "Te", "Te", "Te", "Te", "Te", "Be", "Be", "Be", "Be", "Be", "Be", "Te", "Te", "Te", "Te", "Te", "Te", "Be", "Be", "Be", "Be", "Be", "Be", "Te", "Te", "Te", "Te", "Te", "Te", "Be", "Be", "Be", "Be", "Be", "Be", "Te", "Te", "Te", "Te", "Te", "Te", "Be", "Be", "Be", "Be", "Be", "Be", "Te", "Te", "Te", "Te", "Te", "Te", "Be", "Be", "Be", "Be", "Be", "Be", "Te", "Te", "Te", "Te", "Te", "Te", "Ho", "Ho", "Ho", "Ho", "Te", "Te", "Ho", "Ho", "Ho", "Ho", "Ho", "Ho", "Ho", "Ho", "Ho", "Ho", "Ho", "Ho", "Ho", "Ho", "Ho", "Ho", "Ho", "Ho", "Ho"], "cartesian_positions_angstrom": [[1.451, 0.992, -16.312], [-1.681, 3.221, -16.17], [-6.289, 8.062, -16.276], [-7.944, 10.842, -14.926], [-4.233, 5.931, -14.791], [-5.518, 12.452, -15.932], [-0.873, 6.438, -15.042], [-7.735, 14.383, -14.692], [-4.022, 9.942, -14.648], [1.111, 4.075, -14.278], [-0.334, 1.495, -13.825], [-2.222, 3.839, -12.801], [-6.026, 8.153, -12.659], [-5.782, 12.37, -12.787], [-9.772, 12.601, -12.468], [-2.193, 8.055, -12.542], [0.469, 2.661, -11.731], [-0.234, 5.867, -11.685], [-7.623, 14.354, -11.397], [-7.837, 10.32, -11.429], [-4.029, 10.196, -11.377], [-4.109, 5.996, -11.409], [2.559, 4.741, -11.077], [1.448, 2.036, -9.934], [-9.805, 10.086, -9.84], [-5.964, 10.092, -9.838], [-2.033, 5.931, -9.897], [-2.016, 10.035, -9.848], [-2.02, 3.904, -8.626], [-9.988, 12.071, -8.495], [-5.959, 12.072, -8.459], [-2.002, 7.995, -8.536], [-5.994, 8.048, -8.483], [1.921, 3.881, -8.346], [-3.939, 4.0, -7.142], [-7.998, 12.068, -7.061], [-12.026, 11.975, -7.054], [-0.134, 4.012, -7.08], [-3.976, 8.0, -7.071], [-3.98, 12.029, -7.036], [-7.998, 10.037, -5.663], [-7.986, 14.014, -5.624], [-4.004, 5.995, -5.678], [-3.994, 10.009, -5.661], [-0.027, 1.994, -5.657], [-0.014, 6.017, -5.671], [-2.001, 10.006, -4.245], [-6.004, 10.006, -4.245], [2.001, 6.004, -4.245], [-2.001, 6.004, -4.245], [-6.004, 14.008, -4.245], [2.001, 2.001, -4.245], [-6.004, 8.005, -2.83], [-6.004, 12.007, -2.83], [-2.001, 4.002, -2.83], [-2.001, 8.005, -2.83], [-10.006, 12.007, -2.83], [2.001, 4.002, -2.83], [0.0, 8.005, -1.415], [-4.002, 8.005, -1.415], [4.002, 4.002, -1.415], [0.0, 4.002, -1.415], [-4.002, 12.007, -1.415], [-8.005, 12.007, -1.415], [-4.002, 6.004, 0.0], [-4.002, 10.006, 0.0], [0.0, 2.001, 0.0], [0.0, 6.004, 0.0], [-8.005, 10.006, 0.0], [-8.005, 14.008, 0.0], [2.001, 6.004, 1.415], [-2.001, 6.004, 1.415], [-6.004, 14.008, 1.415], [2.001, 2.001, 1.415], [-2.001, 10.006, 1.415], [-6.004, 10.006, 1.415], [-2.001, 4.002, 2.83], [-2.001, 8.005, 2.83], [-10.006, 12.007, 2.83], [2.001, 4.002, 2.83], [-6.004, 8.005, 2.83], [-6.004, 12.007, 2.83], [4.002, 4.002, 4.245], [0.0, 4.002, 4.245], [-4.002, 12.007, 4.245], [-8.005, 12.007, 4.245], [0.0, 8.005, 4.245], [-4.002, 8.005, 4.245], [-0.006, 2.0, 5.655], [-0.018, 6.004, 5.667], [-7.982, 10.002, 5.673], [-8.0, 13.998, 5.654], [-4.019, 6.001, 5.678], [-3.993, 10.007, 5.674], [-2.011, 10.007, 7.119], [-5.974, 10.014, 7.108], [-9.998, 9.957, 7.062], [2.003, 1.985, 7.05], [-2.012, 1.984, 7.054], [-2.025, 6.015, 7.086], [-5.979, 8.023, 8.541], [-10.016, 11.971, 8.42], [-5.951, 12.0, 8.554], [-2.046, 7.992, 8.545], [1.991, 3.992, 8.487], [-2.019, 3.976, 8.474], [-3.884, 12.03, 10.028], [-4.056, 8.028, 10.035], [0.042, -0.029, 9.85], [-8.062, 11.972, 9.838], [-4.016, 3.993, 9.879], [-0.032, 3.948, 9.865], [-8.003, 13.952, 11.191], [-3.943, 10.056, 11.498], [-4.122, 5.876, 11.416], [0.063, 1.944, 11.362], [-0.083, 5.951, 11.406], [-7.943, 10.141, 11.507], [-5.876, 12.152, 12.606], [-2.156, 7.851, 12.91], [1.98, 3.947, 12.594], [-2.06, 3.908, 12.508], [-5.005, 7.796, 14.5], [-7.552, 15.216, 14.523], [-9.158, 12.719, 13.856], [-0.305, 2.212, 14.582], [-3.598, 5.168, 15.193], [-7.351, 9.894, 14.846], [-0.067, 5.801, 14.847], [-3.859, 10.557, 14.995], [-2.409, 8.013, 16.498], [-6.35, 12.738, 15.993], [-9.953, 15.552, 16.274], [-3.586, 5.484, 18.729], [-5.783, 7.767, 17.539], [-8.25, 10.212, 18.383], [-10.656, 12.49, 17.254], [-1.297, 3.137, 17.457], [-2.669, 8.635, 19.775], [-4.894, 10.864, 18.602], [-7.654, 13.631, 18.938], [2.249, 4.166, 19.482], [-0.309, 6.157, 18.6]]}}, {"contact_face": "(10-10)", "contact_strains_percent": [-0.8, -3.4], "area_angstrom2": 96.1, "formula": "Be48Ho45Te55", "electron_barrier_eV": 1.09, "hole_barrier_eV": 1.32, "interface_energy_J_per_m2": -1.27, "rough_electron_barriers_at_the_semiconductors_upper_and_lower_faces_from_the_field_in_its_middle_eV": [0.65, 1.53], "depth_of_the_deepest_atom_whose_bonding_differs_from_the_bulks_angstrom": 4.3, "k_mesh": [4, 4, 1], "largest_force_eV_per_angstrom": 0.109, "relaxation_settled": true, "thickest_mixed_layer_angstrom": 5.9, "contact_atoms": 45, "contact_atoms_over_3.6_angstrom_from_the_semiconductors": 13, "structure_from_the_learned_potential": {"lattice_angstrom": [[4.002, 8.005, 0.0], [-8.005, 8.005, 0.0], [-4.276, -0.197, 40.126]], "species": ["Ho", "Ho", "Ho", "Ho", "Ho", "Ho", "Ho", "Ho", "Ho", "Ho", "Te", "Te", "Ho", "Te", "Te", "Ho", "Ho", "Be", "Ho", "Ho", "Te", "Ho", "Te", "Be", "Be", "Be", "Be", "Be", "Te", "Te", "Te", "Te", "Te", "Te", "Be", "Be", "Be", "Be", "Be", "Be", "Te", "Te", "Te", "Te", "Te", "Te", "Be", "Be", "Be", "Be", "Be", "Be", "Te", "Te", "Te", "Te", "Te", "Te", "Be", "Be", "Be", "Be", "Be", "Be", "Te", "Te", "Te", "Te", "Te", "Te", "Be", "Be", "Be", "Be", "Be", "Be", "Te", "Te", "Te", "Te", "Te", "Te", "Be", "Be", "Be", "Be", "Be", "Be", "Te", "Te", "Te", "Te", "Te", "Te", "Be", "Be", "Be", "Be", "Be", "Be", "Te", "Te", "Te", "Te", "Te", "Te", "Ho", "Be", "Be", "Be", "Be", "Ho", "Te", "Te", "Ho", "Ho", "Be", "Te", "Ho", "Be", "Te", "Te", "Te", "Te", "Ho", "Ho", "Ho", "Ho", "Ho", "Ho", "Ho", "Ho", "Ho", "Ho", "Ho", "Ho", "Ho", "Ho", "Ho", "Ho", "Ho", "Ho", "Ho", "Ho", "Ho", "Ho", "Ho", "Ho"], "cartesian_positions_angstrom": [[-5.896, 10.689, -18.012], [-2.457, 11.231, -16.479], [2.905, 7.913, -17.339], [0.025, 5.833, -16.87], [-3.307, 4.448, -15.752], [-6.158, 6.698, -15.384], [-5.192, 13.041, -15.315], [0.576, 8.68, -14.225], [-2.563, 7.965, -15.189], [-0.08, 2.44, -14.597], [-5.054, 9.871, -14.85], [0.019, 5.503, -13.741], [-1.883, 11.497, -13.16], [-3.9, 6.012, -13.051], [-3.793, 13.952, -12.724], [2.428, 8.092, -11.26], [-1.86, 7.851, -11.635], [0.234, 2.057, -11.84], [2.038, 4.026, -11.685], [-1.706, 4.012, -11.557], [0.062, 10.106, -11.268], [-5.88, 8.18, -11.85], [-3.729, 10.13, -11.137], [0.232, 6.2, -11.335], [-6.958, 10.014, -9.848], [-1.86, 10.138, -9.566], [-1.105, 6.03, -9.671], [1.298, 5.952, -9.622], [1.94, 7.937, -8.344], [-1.946, 12.218, -8.537], [-1.945, 4.062, -8.505], [-6.029, 11.93, -8.518], [-1.989, 7.997, -8.442], [-6.122, 8.006, -8.708], [-0.026, 8.025, -6.955], [-0.019, 12.077, -7.107], [-3.904, 11.978, -7.12], [4.013, 7.938, -7.074], [-0.018, 3.998, -7.044], [-4.122, 8.018, -7.154], [0.007, 1.969, -5.674], [-0.0, 5.996, -5.627], [0.005, 10.065, -5.656], [-4.011, 6.051, -5.685], [-4.008, 9.991, -5.707], [-3.993, 13.961, -5.668], [-2.001, 14.008, -4.245], [-6.004, 10.006, -4.245], [2.001, 6.004, -4.245], [-2.001, 2.001, -4.245], [-2.001, 6.004, -4.245], [-2.001, 10.006, -4.245], [-6.004, 8.005, -2.83], [-6.004, 12.007, -2.83], [2.001, 8.005, -2.83], [-2.001, 4.002, -2.83], [-2.001, 8.005, -2.83], [-2.001, 12.007, -2.83], [-4.002, 4.002, -1.415], [-4.002, 8.005, -1.415], [-4.002, 12.007, -1.415], [0.0, 0.0, -1.415], [0.0, 4.002, -1.415], [0.0, 8.005, -1.415], [-4.002, 6.004, 0.0], [-4.002, 10.006, 0.0], [-4.002, 14.008, 0.0], [0.0, 2.001, 0.0], [0.0, 6.004, 0.0], [0.0, 10.006, 0.0], [-2.001, 2.001, 1.415], [-2.001, 6.004, 1.415], [-2.001, 10.006, 1.415], [-6.004, 6.004, 1.415], [-6.004, 10.006, 1.415], [2.001, 6.004, 1.415], [-2.001, 4.002, 2.83], [-2.001, 8.005, 2.83], [-2.001, 12.007, 2.83], [-6.004, 8.005, 2.83], [-6.004, 12.007, 2.83], [2.001, 8.005, 2.83], [0.0, 0.0, 4.245], [0.0, 4.002, 4.245], [0.0, 8.005, 4.245], [-4.002, 4.002, 4.245], [-4.002, 8.005, 4.245], [-4.002, 12.007, 4.245], [-0.019, 1.996, 5.677], [-0.037, 5.998, 5.639], [-0.053, 10.003, 5.695], [-3.921, 5.988, 5.647], [-3.97, 10.033, 5.642], [-4.013, 14.031, 5.748], [1.955, 9.997, 7.05], [-5.958, 10.036, 6.979], [-1.947, 5.967, 7.12], [-5.845, 6.054, 7.044], [1.841, 5.966, 7.066], [-2.059, 9.986, 7.158], [-2.022, 3.888, 8.588], [-5.799, 8.093, 8.459], [1.792, 8.145, 8.682], [-5.996, 11.996, 8.502], [-2.086, 7.9, 8.52], [-1.867, 12.041, 8.588], [-4.0, 14.141, 9.027], [-0.307, 8.744, 9.901], [0.026, 11.226, 10.083], [-1.949, 3.402, 11.026], [-1.034, 9.909, 11.564], [-7.814, 9.974, 9.825], [0.078, 4.662, 11.972], [-3.502, 9.678, 11.489], [-2.147, 6.935, 11.498], [1.441, 8.726, 12.115], [-3.658, 3.397, 12.166], [-7.743, 7.414, 11.744], [-2.201, 12.522, 11.688], [-1.782, 3.439, 13.147], [-3.591, 12.148, 14.296], [-4.344, 6.089, 13.774], [-1.068, 1.871, 14.904], [-0.935, 8.047, 14.155], [-4.505, 3.069, 14.867], [-3.95, 9.084, 14.508], [1.399, 3.834, 14.729], [-3.302, 15.16, 14.698], [-4.724, 3.287, 18.687], [1.618, 1.411, 17.131], [-1.705, 5.263, 15.659], [-3.72, 11.731, 17.283], [1.367, 7.468, 16.121], [-1.733, 8.413, 17.155], [-1.628, 2.369, 18.074], [-4.73, 6.4, 17.036], [0.888, 4.742, 18.203], [-4.353, 14.996, 18.549], [-5.746, 6.249, 20.343], [0.898, 1.794, 20.39], [-3.625, 9.001, 19.599], [3.441, 4.07, 20.817], [0.484, 8.045, 19.829], [-2.393, 5.649, 19.796], [-4.504, 8.986, 22.684], [0.316, 5.155, 21.688], [-1.537, 10.849, 21.979], [-0.568, -0.81, 22.051]]}, "structure_relaxed_in_r2scan": {"lattice_angstrom": [[4.002, 8.005, 0.0], [-8.005, 8.005, 0.0], [-4.222, -0.492, 39.779]], "species": ["Ho", "Ho", "Ho", "Ho", "Ho", "Ho", "Ho", "Ho", "Ho", "Ho", "Te", "Te", "Ho", "Te", "Te", "Ho", "Ho", "Be", "Ho", "Ho", "Te", "Ho", "Te", "Be", "Be", "Be", "Be", "Be", "Te", "Te", "Te", "Te", "Te", "Te", "Be", "Be", "Be", "Be", "Be", "Be", "Te", "Te", "Te", "Te", "Te", "Te", "Be", "Be", "Be", "Be", "Be", "Be", "Te", "Te", "Te", "Te", "Te", "Te", "Be", "Be", "Be", "Be", "Be", "Be", "Te", "Te", "Te", "Te", "Te", "Te", "Be", "Be", "Be", "Be", "Be", "Be", "Te", "Te", "Te", "Te", "Te", "Te", "Be", "Be", "Be", "Be", "Be", "Be", "Te", "Te", "Te", "Te", "Te", "Te", "Be", "Be", "Be", "Be", "Be", "Be", "Te", "Te", "Te", "Te", "Te", "Te", "Ho", "Be", "Be", "Be", "Be", "Ho", "Te", "Te", "Ho", "Ho", "Be", "Te", "Ho", "Be", "Te", "Te", "Te", "Te", "Ho", "Ho", "Ho", "Ho", "Ho", "Ho", "Ho", "Ho", "Ho", "Ho", "Ho", "Ho", "Ho", "Ho", "Ho", "Ho", "Ho", "Ho", "Ho", "Ho", "Ho", "Ho", "Ho", "Ho"], "cartesian_positions_angstrom": [[-5.974, 11.108, -18.058], [-2.49, 11.345, -16.464], [2.862, 7.97, -17.149], [0.031, 5.907, -16.805], [-3.327, 4.492, -15.647], [-6.167, 6.65, -15.209], [-5.177, 13.055, -15.255], [0.554, 8.571, -14.139], [-2.53, 7.941, -15.104], [-0.021, 2.347, -14.554], [-5.027, 9.765, -15.134], [-0.058, 5.442, -13.746], [-1.844, 11.425, -13.19], [-3.926, 5.99, -12.956], [-3.774, 13.857, -12.593], [2.416, 8.049, -11.318], [-1.862, 7.838, -11.642], [0.232, 2.026, -11.816], [1.976, 4.019, -11.628], [-1.713, 4.006, -11.566], [0.079, 10.098, -11.275], [-5.945, 8.134, -11.739], [-3.763, 10.095, -11.217], [0.231, 6.214, -11.376], [-7.001, 10.0, -9.828], [-1.861, 10.104, -9.637], [-1.092, 6.03, -9.695], [1.291, 5.962, -9.632], [1.957, 7.957, -8.386], [-1.952, 12.159, -8.532], [-1.93, 4.057, -8.511], [-6.041, 11.933, -8.5], [-1.963, 7.99, -8.443], [-6.099, 8.002, -8.645], [0.006, 8.038, -6.974], [-0.002, 12.073, -7.128], [-3.907, 11.976, -7.121], [4.004, 7.934, -7.089], [-0.019, 3.991, -7.044], [-4.093, 8.026, -7.144], [-0.0, 1.964, -5.655], [-0.0, 5.998, -5.622], [0.01, 10.067, -5.647], [-4.012, 6.04, -5.677], [-4.005, 9.998, -5.684], [-3.997, 13.968, -5.661], [-2.001, 14.008, -4.245], [-6.004, 10.006, -4.245], [2.001, 6.004, -4.245], [-2.001, 2.001, -4.245], [-2.001, 6.004, -4.245], [-2.001, 10.006, -4.245], [-6.004, 8.005, -2.83], [-6.004, 12.007, -2.83], [2.001, 8.005, -2.83], [-2.001, 4.002, -2.83], [-2.001, 8.005, -2.83], [-2.001, 12.007, -2.83], [-4.002, 4.002, -1.415], [-4.002, 8.005, -1.415], [-4.002, 12.007, -1.415], [0.0, 0.0, -1.415], [0.0, 4.002, -1.415], [0.0, 8.005, -1.415], [-4.002, 6.004, 0.0], [-4.002, 10.006, 0.0], [-4.002, 14.008, 0.0], [0.0, 2.001, 0.0], [0.0, 6.004, 0.0], [0.0, 10.006, 0.0], [-2.001, 2.001, 1.415], [-2.001, 6.004, 1.415], [-2.001, 10.006, 1.415], [-6.004, 6.004, 1.415], [-6.004, 10.006, 1.415], [2.001, 6.004, 1.415], [-2.001, 4.002, 2.83], [-2.001, 8.005, 2.83], [-2.001, 12.007, 2.83], [-6.004, 8.005, 2.83], [-6.004, 12.007, 2.83], [2.001, 8.005, 2.83], [0.0, 0.0, 4.245], [0.0, 4.002, 4.245], [0.0, 8.005, 4.245], [-4.002, 4.002, 4.245], [-4.002, 8.005, 4.245], [-4.002, 12.007, 4.245], [-0.027, 1.998, 5.648], [-0.026, 6.002, 5.661], [-0.038, 10.002, 5.689], [-3.942, 5.994, 5.674], [-3.966, 10.021, 5.637], [-4.021, 14.024, 5.717], [1.963, 10.008, 7.074], [-5.974, 10.032, 6.963], [-1.94, 5.984, 7.159], [-5.889, 6.035, 7.063], [1.858, 5.998, 7.103], [-2.039, 9.997, 7.166], [-1.996, 3.896, 8.587], [-5.864, 8.113, 8.444], [1.804, 8.199, 8.742], [-6.009, 11.967, 8.486], [-2.088, 7.935, 8.559], [-1.895, 12.034, 8.62], [-4.001, 14.112, 9.009], [-0.292, 8.793, 9.939], [-0.001, 11.252, 10.169], [-1.965, 3.42, 11.047], [-1.067, 9.96, 11.587], [-7.813, 10.012, 9.964], [0.049, 4.68, 12.004], [-3.531, 9.658, 11.596], [-2.087, 6.993, 11.545], [1.449, 8.8, 12.084], [-3.684, 3.548, 12.233], [-7.85, 7.31, 11.728], [-2.22, 12.522, 11.726], [-1.788, 3.386, 13.187], [-3.606, 12.188, 14.32], [-4.303, 6.043, 13.691], [-1.047, 1.785, 14.861], [-0.843, 8.1, 14.167], [-4.466, 3.082, 14.888], [-3.923, 9.093, 14.644], [1.376, 3.828, 14.773], [-3.235, 15.159, 14.666], [-4.7, 3.406, 18.626], [1.606, 1.402, 17.06], [-1.681, 5.373, 15.532], [-3.737, 11.69, 17.284], [1.426, 7.421, 16.131], [-1.732, 8.486, 17.184], [-1.667, 2.34, 17.962], [-4.654, 6.48, 16.991], [0.865, 4.765, 18.166], [-4.341, 14.978, 18.524], [-5.777, 6.258, 20.238], [0.918, 1.766, 20.201], [-3.765, 8.901, 19.503], [3.47, 4.038, 20.664], [0.518, 8.034, 19.697], [-2.354, 5.738, 19.645], [-4.46, 8.85, 22.551], [0.35, 5.088, 21.474], [-1.581, 10.613, 21.673], [-0.633, -0.754, 21.962]]}}, {"contact_face": "(10-10)", "contact_strains_percent": [4.6, 1.8], "area_angstrom2": 64.1, "formula": "Be32Ho25Te38", "electron_barrier_eV": 0.86, "hole_barrier_eV": 1.55, "interface_energy_J_per_m2": -0.97, "rough_electron_barriers_at_the_semiconductors_upper_and_lower_faces_from_the_field_in_its_middle_eV": [0.73, 0.99], "k_mesh": [6, 2, 1], "largest_force_eV_per_angstrom": 0.041, "relaxation_settled": true, "thickest_mixed_layer_angstrom": 3.4, "contact_atoms": 25, "contact_atoms_over_3.6_angstrom_from_the_semiconductors": 11, "structure_from_the_learned_potential": {"lattice_angstrom": [[4.002, 4.002, 0.0], [-8.005, 8.005, 0.0], [-5.296, 2.448, 38.764]], "species": ["Ho", "Ho", "Ho", "Ho", "Ho", "Ho", "Te", "Ho", "Ho", "Te", "Te", "Te", "Ho", "Be", "Te", "Ho", "Be", "Be", "Be", "Te", "Te", "Te", "Te", "Be", "Be", "Be", "Be", "Te", "Te", "Te", "Te", "Be", "Be", "Be", "Be", "Te", "Te", "Te", "Te", "Be", "Be", "Be", "Be", "Te", "Te", "Te", "Te", "Be", "Be", "Be", "Be", "Te", "Te", "Te", "Te", "Be", "Be", "Be", "Be", "Te", "Te", "Te", "Te", "Be", "Be", "Be", "Be", "Te", "Te", "Te", "Te", "Be", "Be", "Be", "Be", "Te", "Te", "Te", "Te", "Ho", "Ho", "Ho", "Te", "Ho", "Ho", "Ho", "Ho", "Ho", "Ho", "Ho", "Ho", "Ho", "Ho", "Ho", "Ho"], "cartesian_positions_angstrom": [[-7.628, 8.094, -17.498], [-2.197, 2.645, -17.209], [-4.987, 5.345, -17.153], [1.159, 3.331, -16.235], [-1.671, 6.022, -16.022], [-4.331, 8.803, -16.051], [1.092, 5.928, -14.332], [-0.054, 0.523, -14.179], [-4.534, 4.478, -13.68], [-5.661, 10.112, -13.496], [-2.136, 6.012, -12.39], [-6.259, 6.466, -12.231], [0.513, 4.289, -11.843], [-4.514, 10.973, -11.333], [-0.662, 1.483, -11.221], [-3.956, 8.142, -10.887], [-0.994, 5.949, -9.813], [-5.651, 10.172, -9.666], [1.33, 5.97, -9.691], [-1.896, 7.983, -8.673], [-1.988, 4.014, -8.568], [-5.944, 8.052, -8.563], [1.858, 4.02, -8.303], [-3.926, 7.977, -7.143], [-3.969, 4.069, -7.103], [-7.996, 8.012, -7.066], [-0.123, 3.951, -6.958], [-0.012, 1.963, -5.624], [-0.019, 6.036, -5.679], [-3.998, 6.022, -5.684], [-3.965, 9.989, -5.708], [-6.004, 6.004, -4.245], [2.001, 2.001, -4.245], [2.001, 6.004, -4.245], [-2.001, 6.004, -4.245], [-6.004, 8.005, -2.83], [2.001, 4.002, -2.83], [-2.001, 4.002, -2.83], [-2.001, 8.005, -2.83], [0.0, 8.005, -1.415], [-4.002, 8.005, -1.415], [0.0, 0.0, -1.415], [0.0, 4.002, -1.415], [-4.002, 6.004, 0.0], [-4.002, 10.006, 0.0], [0.0, 2.001, 0.0], [0.0, 6.004, 0.0], [2.001, 6.004, 1.415], [-2.001, 6.004, 1.415], [-2.001, 10.006, 1.415], [2.001, 2.001, 1.415], [-2.001, 4.002, 2.83], [-2.001, 8.005, 2.83], [-6.004, 8.005, 2.83], [2.001, 4.002, 2.83], [0.0, 0.0, 4.245], [0.0, 4.002, 4.245], [-4.002, 4.002, 4.245], [-4.002, 8.005, 4.245], [0.009, 2.003, 5.657], [-0.014, 6.011, 5.68], [-4.012, 6.001, 5.679], [-3.991, 9.993, 5.683], [-1.992, 2.03, 7.033], [-6.003, 9.989, 7.053], [-2.025, 6.003, 7.072], [-5.997, 5.996, 7.087], [2.019, 4.019, 8.403], [-2.015, 4.021, 8.507], [-2.012, 7.988, 8.553], [-6.011, 7.978, 8.527], [0.068, 3.996, 9.771], [3.933, 4.064, 9.839], [-4.025, 8.052, 9.914], [-0.001, 7.92, 9.916], [0.05, 2.06, 11.136], [-4.036, 5.947, 11.49], [0.081, 5.928, 11.489], [-4.107, 10.012, 11.505], [-2.044, 7.935, 12.524], [-6.146, 8.06, 12.856], [-1.891, 3.841, 12.869], [-0.469, 1.451, 14.417], [1.55, 3.542, 15.431], [-0.662, 6.398, 15.198], [-3.613, 9.319, 15.19], [-4.097, 5.891, 15.148], [-6.646, 8.247, 16.54], [-1.719, 3.31, 16.484], [0.449, 5.106, 18.484], [-2.23, 7.85, 18.133], [-4.908, 10.463, 18.557], [-2.9, 4.5, 19.441], [-5.552, 7.153, 19.595], [-0.248, 1.814, 19.55]]}, "structure_relaxed_in_r2scan": {"lattice_angstrom": [[4.002, 4.002, 0.0], [-8.005, 8.005, 0.0], [-5.339, 2.488, 38.488]], "species": ["Ho", "Ho", "Ho", "Ho", "Ho", "Ho", "Te", "Ho", "Ho", "Te", "Te", "Te", "Ho", "Be", "Te", "Ho", "Be", "Be", "Be", "Te", "Te", "Te", "Te", "Be", "Be", "Be", "Be", "Te", "Te", "Te", "Te", "Be", "Be", "Be", "Be", "Te", "Te", "Te", "Te", "Be", "Be", "Be", "Be", "Te", "Te", "Te", "Te", "Be", "Be", "Be", "Be", "Te", "Te", "Te", "Te", "Be", "Be", "Be", "Be", "Te", "Te", "Te", "Te", "Be", "Be", "Be", "Be", "Te", "Te", "Te", "Te", "Be", "Be", "Be", "Be", "Te", "Te", "Te", "Te", "Ho", "Ho", "Ho", "Te", "Ho", "Ho", "Ho", "Ho", "Ho", "Ho", "Ho", "Ho", "Ho", "Ho", "Ho", "Ho"], "cartesian_positions_angstrom": [[-7.569, 8.064, -17.439], [-2.142, 2.619, -17.141], [-4.924, 5.342, -17.163], [1.221, 3.274, -16.205], [-1.644, 6.006, -16.018], [-4.262, 8.775, -16.004], [1.077, 5.882, -14.338], [-0.052, 0.435, -14.137], [-4.535, 4.562, -13.806], [-5.712, 10.067, -13.415], [-2.155, 6.056, -12.331], [-6.279, 6.455, -12.192], [0.501, 4.35, -11.872], [-4.541, 10.993, -11.342], [-0.691, 1.507, -11.237], [-3.996, 8.181, -10.923], [-1.032, 5.944, -9.877], [-5.624, 10.184, -9.646], [1.325, 5.962, -9.689], [-1.921, 7.968, -8.665], [-2.01, 4.012, -8.546], [-5.939, 8.059, -8.543], [1.875, 4.038, -8.284], [-3.926, 7.98, -7.149], [-3.993, 4.072, -7.113], [-7.983, 8.025, -7.063], [-0.122, 3.953, -6.97], [-0.013, 1.972, -5.611], [-0.023, 6.038, -5.667], [-4.004, 6.024, -5.673], [-3.962, 9.993, -5.697], [-6.004, 6.004, -4.245], [2.001, 2.001, -4.245], [2.001, 6.004, -4.245], [-2.001, 6.004, -4.245], [-6.004, 8.005, -2.83], [2.001, 4.002, -2.83], [-2.001, 4.002, -2.83], [-2.001, 8.005, -2.83], [0.0, 8.005, -1.415], [-4.002, 8.005, -1.415], [0.0, 0.0, -1.415], [0.0, 4.002, -1.415], [-4.002, 6.004, 0.0], [-4.002, 10.006, 0.0], [0.0, 2.001, 0.0], [0.0, 6.004, 0.0], [2.001, 6.004, 1.415], [-2.001, 6.004, 1.415], [-2.001, 10.006, 1.415], [2.001, 2.001, 1.415], [-2.001, 4.002, 2.83], [-2.001, 8.005, 2.83], [-6.004, 8.005, 2.83], [2.001, 4.002, 2.83], [0.0, 0.0, 4.245], [0.0, 4.002, 4.245], [-4.002, 4.002, 4.245], [-4.002, 8.005, 4.245], [0.008, 2.004, 5.653], [-0.011, 6.009, 5.671], [-4.012, 6.003, 5.673], [-3.996, 9.997, 5.675], [-1.989, 2.029, 7.053], [-6.005, 9.988, 7.076], [-2.022, 6.005, 7.09], [-6.002, 5.993, 7.106], [2.021, 4.02, 8.42], [-2.022, 4.019, 8.51], [-2.017, 7.99, 8.557], [-6.002, 7.979, 8.54], [0.062, 4.013, 9.812], [3.941, 4.047, 9.89], [-4.015, 8.003, 9.984], [-0.01, 7.947, 9.969], [0.053, 2.068, 11.144], [-4.043, 5.936, 11.549], [0.03, 5.959, 11.484], [-4.069, 9.979, 11.53], [-2.06, 7.917, 12.731], [-6.075, 8.048, 12.886], [-1.937, 3.832, 12.913], [-0.435, 1.405, 14.398], [1.553, 3.527, 15.416], [-0.578, 6.302, 15.177], [-3.71, 9.396, 15.137], [-4.08, 5.88, 15.174], [-6.607, 8.225, 16.477], [-1.69, 3.288, 16.394], [0.413, 5.148, 18.299], [-2.24, 7.879, 17.976], [-4.888, 10.443, 18.406], [-2.902, 4.545, 19.22], [-5.556, 7.168, 19.472], [-0.255, 1.847, 19.368]]}}], "notes_on_the_results": {"notes": ["in cells 1, 2 and 3 the two interfaces together are rich in the semiconductor's anions, as the search could choose among a face's endings and add atoms; a real contact with fewer to draw on could have another barrier", "in all of its cells the two crystals have mixed, so the interface isn't abrupt: the barrier there is that of the mixed layer found, and not of the contact's own crystal and face, and the interface energy includes the heat of that reaction, as far as this thin cell and short search let it go", "the search could add or remove atoms at the chemical potentials given, as if from a reservoir, and the interface energy includes what that gained; had the two crystals been their only source, with pure elements left over, the same cells would give −0.89 J/m², or less if those elements reacted in turn", "in cells 1 and 2 the thin contact has sheared, changed its structure or lost its order, as most atoms in its middle have left its crystal's sites, and the interface energy includes what that gained"]}, "run_times": ["structure search with the learned potential PET-MAD, 3 runs (95 to 148 atoms): 440 to 822 s each on 16 vCPUs (AMD EPYC).", "r²SCAN relaxation in our DFT code, 3 runs (95 to 148 atoms): 110 to 462 s each on 16 vCPUs (AMD EPYC, Intel Xeon).", "r²SCAN single point in our DFT code (143 atoms): 1,340 s on 16 vCPUs (AMD EPYC).", "r²SCAN single point in our DFT code (148 atoms): 253 s on 60 vCPUs (Intel Xeon).", "r²SCAN single point in our DFT code (95 atoms): 105 s on 16 vCPUs (Intel Xeon)."]}